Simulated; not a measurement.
{"formula": "NaAgCu2F8", "space_group": "I-4", "property": "Bader charges", "method": {"name": "r²SCAN+U (U = 3 eV on Cu), with Bader's analysis of the density", "program": "our DFT code", "known_error": "In our tests on over 100 crystals, our DFT code's and VASP's mean charges of an element differed by 0.01 e in the median, and by about 0.3 e at most, in perchlorates, where our DFT code's match a calculation with all the electrons."}, "notes": ["Sites are numbered by element in the order of the structure's list, and are given only where an element's atoms differ by 0.05 e or more.", "A Bader charge is not an oxidation state: in a salt it's usually smaller, and in an alloy it also counts how the atoms share the space.", "Our own script averages the atoms' charges, and gives any maximum of the density on a bond between two like atoms of a non-metal or metalloid to those atoms.", "The remaining notes are on the crystal's structure and ground state.", "r²SCAN+U can choose the wrong magnetic order, or give one to a crystal that really has none.", "Where Cu is beyond divalent, the gap and the moments can be false: r²SCAN with a U gave both to LaCuO₃, whose films are paramagnetic metals (Wang et al., arXiv:2504.07369, 2025)."], "caution": "The crystal's structure or ground state is in some doubt; see the notes after the results.", "values": {"mean_charges_e": {"Na": 0.92, "Ag": 1.28, "Cu": 1.5, "F": -0.65}, "charges_of_unlike_sites_e": {"Cu1": 1.58, "Cu2": 1.42, "F1": -0.62, "F2": -0.68}, "mean_basin_volumes_Å3": {"Na": 8.8, "Ag": 15.4, "Cu": 9.8, "F": 13.0}}, "structure": {"cell": {"a": 5.395, "c": 10.145}, "sites": [["Na", "2a", 0, 0, 0], ["Ag", "2c", 0, 0.5, 0.25], ["Cu", "2b", 0, 0, 0.5], ["Cu", "2d", 0, 0.5, 0.75], ["F", "8g", 0.126, 0.2995, 0.4974], ["F", "8g", 0.1582, 0.8115, 0.7578]], "relaxed_in": "r²SCAN+U (U = 3 eV on Cu)", "starting_structure": "a calculated one from the Alexandria database"}, "ground_state": {"method": "r²SCAN+U", "program": "our DFT code", "energy_above_hull_meV_per_atom": 127, "magnetic_order": "ferrimagnetic"}, "notes_on_the_results": {"notes": ["The remaining notes are on the crystal's structure and ground state.", "The crystal has moments on Ag, which has no U, and in our tests on such compounds the gap in r²SCAN+U was typically a third of HSE06's."]}, "run_times": {"this_property": ["Our DFT code, r²SCAN+U single point with Bader charges (12 atoms, 256 k-points, spin-polarised): 1.7 min on 4 vCPUs (Intel Xeon)."]}}